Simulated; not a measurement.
{"formula": "Ca3Pd5Zn2", "space_group": "P4/mbm", "property": "electric field gradients and quadrupole couplings", "method": {"name": "r²SCAN", "program": "our DFT code", "known_error": "In our tests on 74 crystals, 83 quadrupole couplings of various elements lay typically 10% from the measured ones, and within 25% four times in five, though small ones can be far off."}, "notes": ["The gradients are for atoms at rest. Vzz is the tensor's principal value of largest size. A coupling is the size of eQVzz/h, for the isotope's tabulated quadrupole moment Q (Stone, IAEA, INDC(NDS)-0833, 2021). A site's number counts its element's sites in the structure's order."], "caution": "Some of these results are doubtful; see the notes after them.", "structure": {"cell": {"a": 9.986, "c": 3.796}, "sites": [["Ca", "2a", 0, 0, 0], ["Ca", "4g", 0.176, 0.676, 0], ["Pd", "2c", 0, 0.5, 0.5], ["Pd", "8j", 0.0712, 0.2176, 0.5], ["Zn", "4g", 0.3811, 0.8811, 0]], "relaxed_in": "r²SCAN", "starting_structure": "a calculated one from the Alexandria database"}, "values": {"sites": {"Ca1": {"Vzz_1e21_V_per_m2": -2.33, "asymmetry": 0.0, "isotope": "43Ca", "quadrupole_coupling_size_MHz": 2.3, "highest_NQR_line_MHz": 0.492}, "Ca2": {"Vzz_1e21_V_per_m2": -1.11, "asymmetry": 0.7, "isotope": "43Ca", "quadrupole_coupling_size_MHz": 1.1, "highest_NQR_line_MHz": 0.223}, "Pd1": {"Vzz_1e21_V_per_m2": -9.22, "asymmetry": 0.16, "isotope": "105Pd", "quadrupole_coupling_size_MHz": 147, "highest_NQR_line_MHz": 43.9}, "Pd2": {"Vzz_1e21_V_per_m2": 6.28, "asymmetry": 0.56, "isotope": "105Pd", "quadrupole_coupling_size_MHz": 100, "highest_NQR_line_MHz": 28.5}, "Zn": {"Vzz_1e21_V_per_m2": -5.49, "asymmetry": 0.07, "Vzz_axis": "along c", "isotope": "67Zn", "quadrupole_coupling_size_MHz": 16.2, "highest_NQR_line_MHz": 4.85}}}, "ground_state": {"method": "r²SCAN", "program": "our DFT code", "energy_above_hull_meV_per_atom": 81, "magnetic_order": "none"}, "notes_on_the_results": {"notes": ["The gradient at Pd1 and Pd2 is what is left of large parts that cancel. In our repeats of gradients over 0.3 × 10²¹ V/m² that passed our other checks, our DFT code's and VASP's sizes differed by over a quarter at 3 of 36 sites of Pd and 12 of 55 of Pt.", "At Ca1, Ca2, Pd1 and Pd2, a coarser mesh of k-points may change the gradient by up to a quarter, or by 0.04 × 10²¹ V/m² where it is small."]}, "run_times": {"this_property": ["Our DFT code, r²SCAN single point with electric field gradients, 2 runs (20 atoms): 23 s (252 k-points) and 41 s (500 k-points) on 16 vCPUs (Intel Xeon)."]}}